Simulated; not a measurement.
{"formula": "NbMnB", "space_group": "P-62m", "property": "relaxed structure and formation energy", "method": {"name": "r²SCAN", "program": "dft", "known_error": "On alloys and other crystals with few anions or none in our tests, it missed measured formation enthalpies by 0.05 eV per atom and volumes by 1.5% on average. Its competing phases and elements may have used any of our builds. Put on one zero, their energies agreed within 0.13 meV per atom in nine of ten, but about one magnetic run in fifty ended in another state."}, "notes": ["A learned potential took the relaxation's first steps, and DFT finished it. No distortion of lower symmetry was looked for, except any that an order of spins or orbitals brings, so the crystal may be unstable against one.", "The hull is built from a list of measured and predicted phases of these elements, in the same method. Most of those were relaxed by a learned potential and then loosely by DFT, which in a few left the potential's cell as it was.", "In our tests the cohesive energies of 22 transition metals missed by 0.4 eV per atom on average, and a compound carries its elements' errors in proportion.", "The states at the Fermi level are averaged over about 0.1 eV.", "A label such as B1 counts that element's sites, in the structure's order.", "The formation energy is relative to bcc Nb, antiferromagnetic δ-Mn (lower in r²SCAN than its usual form) and α-rhombohedral B."], "caution": "Some of these results are doubtful; see the notes after them.", "structure": {"cell": {"a": 6.11, "c": 3.068}, "sites": [["Nb", "3f", 0.4083, 0, 0], ["Mn", "3g", 0.7541, 0, 0.5], ["B", "1a", 0, 0, 0], ["B", "2d", "1/3", "2/3", 0.5]], "relaxed_in": "r²SCAN", "before_relaxation": {"source": "a guess, made by putting other elements into another crystal's structure, and relaxing or resizing it with learned potentials", "space_group": "P-62m", "cell": {"a": 6.112, "c": 3.086}, "sites": [["Nb", "3f", 0.4084, 0, 0], ["Mn", "3g", 0.755, 0, 0.5], ["B", "1a", 0, 0, 0], ["B", "2d", "1/3", "2/3", 0.5]]}}, "values": {"formation_energy_eV_per_atom": -0.498, "energy_above_hull_meV_per_atom": 69, "cohesive_energy_eV_per_atom": 5.78, "band_gap_eV": 0.0, "states_at_fermi_level_per_eV_per_atom": 0.4, "unenhanced_sommerfeld_coefficient_mJ_per_K2_per_mol_of_atoms": 0.94, "density_g_per_cm3": 7.97, "volume_Å3_per_atom": 11.02, "magnetic_order": "none", "dimensions_of_bonding": 3, "is_polar": false, "nearest_neighbours_Å": {"Mn–B": 2.15, "Nb–B": 2.4}, "neighbours": {"Nb": "5 B (4 at 2.40 and 1 at 2.49 Å), 6 Mn (2 at 2.61 and 4 at 2.66 Å) and 6 Nb (2 at 3.07 and 4 at 3.21 Å)", "Mn": "4 B (2 at 2.15 and 2 at 2.35 Å), 4 Mn (2 at 2.60 and 2 at 3.07 Å) and 6 Nb (2 at 2.61 and 4 at 2.66 Å) [MnB₄ tetrahedron, angles 91 to 118°]", "B1": "6 Mn at 2.15 Å and 3 Nb at 2.49 Å [BMn₆Nb₃ tricapped trigonal prism]", "B2": "3 Mn at 2.35 Å and 6 Nb at 2.40 Å"}, "lowest_mixture_of_other_formulas": [{"formula": "NbB", "space_group": "Cmcm", "share_of_atoms": 0.667, "formation_energy_eV_per_atom": -0.851, "structure_is_from": "the Materials Project"}, {"formula": "Mn", "share_of_atoms": 0.333}], "energy_above_that_mixture_meV_per_atom": 69}, "notes_on_the_results": {"notes": ["Learned potentials relaxed some other structures of this formula and put them higher, and DFT didn't calculate them, so one may still be lower. The nearest is in space group Cmcm, and is estimated to lie about 45 meV per atom higher.", "The relaxed crystal is itself among the listed phases, one built by analogy with a form of NbFeB.", "This is the lowest state found from 15 collinear starts. With the two compared states relaxed and with the full k-points, this state lies 68 meV per Mn below parallel spins."]}, "run_times": {"relaxation_and_ground_state": ["The learned potential PET-OMat, first guess at the structure, which DFT may not use (9 atoms): 10 s on 4 vCPUs (AMD EPYC).", "r²SCAN single point, 11 runs: from 14 s (9 atoms, 432 k-points, light settings) to 69 s (9 atoms, 960 k-points, spin-polarised) on 4 vCPUs (Intel Xeon), summing to 6.1 min.", "r²SCAN single point, 8 runs (18 atoms, spin-polarised, light settings): from 17 s (6×6×6 k-mesh) to 65 s (216 k-points) on 16 vCPUs, summing to 4.9 min.", "r²SCAN relaxation, 3 runs (9 atoms, 432 k-points, spin-polarised): from 14 s (7 steps) to 73 s (6 steps) on 16 vCPUs (Intel Xeon), summing to 1.8 min.", "r²SCAN single point, 2 runs (9 atoms, spin-polarised, light settings): 43 s (432 k-points) and 92 s (396 k-points) on 4 vCPUs (Intel Xeon).", "r²SCAN single point with band energies (9 atoms, 637 k-points, bands at 200 k-points): 40 s on 4 vCPUs (Intel Xeon).", "Together these used 2.4 vCPU-hours."]}}